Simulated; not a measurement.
{"formula": "Cs2Hg6S7", "space_group": "P4_2nm", "property": "relaxed structure and ground state", "method": {"name": "AM05", "program": "VASP 6.6.1", "in_general": "The crystal is relaxed with density functional theory in VASP, a plane-wave PAW code, using AM05, a GGA functional, with spin. DFT starts from a learned potential's guess (PET-MAD or PET-OMat) where that lies near the starting structure, and from the starting structure too where the guess goes far. A few collinear magnetic orders are tried wherever a moment survives, and the relaxation keeps the starting symmetry unless such an order lowers it. All this is at 0 K, for perfectly ordered crystals, without zero-point energy, spin–orbit coupling, a Hubbard U or long-range dispersion forces. VASP gives the energies, forces and stresses, and our own optimiser moves the atoms and the cell, with the stress corrected for the finite cutoff."}, "values": {"volume_Å3_per_atom": 27.71, "density_g_per_cm3": 6.77, "band_gap_eV": 0.64, "least_direct_gap_eV": 0.64, "magnetic_order": "none"}, "structure": {"cell": {"a": 14.084, "c": 4.191}, "sites": [["Cs", "4c", 0.171, 0.171, 0], ["Hg", "4c", 0.4022, 0.4022, 0.0931], ["Hg", "8d", 0.0726, 0.6546, 0.0037], ["S", "2a", 0, 0, 0.2732], ["S", "4c", 0.319, 0.319, 0.4941], ["S", "8d", 0.0231, 0.3092, 0.5035]], "relaxed_in": "AM05", "starting_structure": "a measured one from the Crystallography Open Database", "before_relaxation": {"space_group": "P4_2nm", "cell": {"a": 14.063, "c": 4.189}, "sites": [["Cs", "4c", 0.1689, 0.1689, 0], ["Hg", "4c", 0.4008, 0.4008, 0.1013], ["Hg", "8d", 0.0741, 0.6525, 0.0085], ["S", "2a", 0, 0, 0.2851], ["S", "4c", 0.3172, 0.3172, 0.5038], ["S", "8d", 0.0207, 0.308, 0.5071]]}}, "measured": ["Measured at 215 K: a = 14.063 Å and c = 4.189 Å (Bugaris and Ibers, Acta Crystallographica E, 2008; COD 2219453). The relaxed volume is 0.3% larger. In the measured cell, the relaxed fractional coordinates put every atom within 0.05 Å of its measured place."], "notes_on_the_results": {"notes": ["Relaxed Cs₂Hg₆S₇: space group P4_2nm, 30 atoms in the primitive cell, 27.71 Å³ per atom, 6.77 g/cm³", "Neighbours: Cs has 7 S at 3.53 to 3.63 Å. Hg1 has 3 S (1 at 2.36, 1 at 2.37 and 1 at 3.01 Å, the nearest two 169° apart) [HgS₃, flat, with angles of 89, 102 and 169°; 3 more S at 3.45 Å]. Hg2 has 4 S (1 at 2.49, 2 at 2.54 and 1 at 2.77 Å) [HgS₄, with angles of 96 to 120°]. S1 has 2 Hg at 2.37 Å (111° apart) and 2 Cs at 3.59 Å. S2 has 4 Hg (1 at 2.36, 2 at 2.77 and 1 at 3.01 Å) and 2 Cs at 3.60 and 3.63 Å. S3 has 3 Hg (1 at 2.49 and 2 at 2.54 Å) and 2 Cs at 3.53 and 3.55 Å. The shortest Hg–Hg distance is 3.90 Å.", "Elemental S couldn't be calculated in AM05, so there is no formation energy.", "Magnetism: no moments survive from a start with parallel spins.", "Band gap (AM05): 0.64 eV, direct, at Γ."]}, "run_times": {"this_calculation": ["VASP, AM05 single point, 2 runs (30 atoms): 2.9 min (6 k-points, spin-polarised, light settings) and 6.0 min (32 k-points) on 32 vCPUs (AMD EPYC).", "The learned potential PET-OMat, finite-difference Hessian to precondition DFT's relaxation (30 atoms): 12 s on 4 vCPUs (AMD EPYC).", "VASP, AM05 relaxation (30 atoms, 12 k-points, 3 steps): 6.6 min on 32 vCPUs (AMD EPYC).", "VASP, AM05 single point with band energies (30 atoms, 32 k-points, bands at 68 k-points): 22 min on 32 vCPUs (AMD EPYC).", "Together these used 20 vCPU-hours."]}}